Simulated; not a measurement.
{"formula": "AlSnP14", "space_group": "Pnma", "property": "band gap", "method": {"name": "HSE06, without phonons or spin–orbit coupling, but for the values that name the coupling", "program": "dft", "known_error": "In our tests HSE06 closed several narrow gaps, of up to 0.3 eV, and an optical one of 0.75 eV. A zero can also be false where the real crystal has a lower symmetry."}, "structure": {"cell": {"a": 12.822, "b": 9.761, "c": 10.687}, "sites": [["Al", "4c", 0.1703, 0.25, 0.0103], ["Sn", "4c", 0.3264, 0.25, 0.4205], ["P", "4c", 0.0254, 0.25, 0.1535], ["P", "4c", 0.0968, 0.25, 0.6066], ["P", "4c", 0.314, 0.25, 0.1595], ["P", "4c", 0.4514, 0.25, 0.7812], ["P", "8d", 0.0268, 0.5796, 0.1445], ["P", "8d", 0.0567, 0.0803, 0.2882], ["P", "8d", 0.0893, 0.5756, 0.5921], ["P", "8d", 0.1424, 0.0515, 0.8797], ["P", "8d", 0.1911, 0.0791, 0.682]], "relaxed_in": "r²SCAN", "starting_structure": "a guess, made by putting other elements into another crystal's structure, and relaxing or resizing it with learned potentials"}, "values": {"band_gap_eV": 0.0, "band_gap_with_spin_orbit_eV": 0.0}, "ground_state": {"method": "r²SCAN", "program": "dft", "energy_above_hull_meV_per_atom": 68, "band_gap_eV": 0.0, "band_gap_with_spin_orbit_eV": 0.0, "magnetic_order": "none"}, "notes_on_the_results": {"notes": ["When HSE06 is made self-consistent with spin–orbit coupling, there is still no gap.", "The remaining notes are on the crystal's structure and ground state.", "The ground state's Fermi level lies about 0.4 eV above a gap of about 1.2 eV, with 4 electrons between them for every 64 atoms."]}, "run_times": {"this_property": ["HSE06 single point with band energies, 2 runs (64 atoms): 65 s (4 k-points, bands at 8 k-points) and 72 s (8 k-points, bands at 6 k-points) on 32 vCPUs (AMD EPYC).", "r²SCAN+SOC single point with band energies (64 atoms, 24 k-points, with a search for the band edges over many further k-points): 88 s on 16 vCPUs (AMD EPYC).", "HSE06+SOC single point with band energies (64 atoms, 8 k-points, bands at 4 k-points): 52 min on 8 vCPUs (Intel Xeon).", "Together these used 8.5 vCPU-hours."]}}